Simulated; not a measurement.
{"property": "binding of a point defect to a dislocation", "host": "ZnS", "host_structure": "zinc-blende", "dislocation": "30° Shockley partial", "burgers_vector": "1/6⟨112⟩, 2.20 Å long", "line": "⟨110⟩", "glide_plane": "{111}", "core": "S core", "form": "glide set, unreconstructed", "defect": "Li in place of Zn", "series": ["Substitutes for Zn, and its vacancy, at the 30° Shockley partial (S core) in ZnS, by defect", "Li in place of Zn at the dislocations of ZnS, by dislocation"], "definition": "The defect's energy in the perfect crystal less that at its best place found at the core, each over the same cell without it, so that a positive value means attraction. The defect is defined by the atoms added and removed, and may take any shape. The main value has the Fermi level at the middle of each method's own gap, and on each side the charge that HSE06 makes stable there, among those found. The cores' own bands keep their filling.", "cell": "A periodic cell of 576 atoms, 15.2 Å long along the line, has two straight dislocations of opposite sign, joined by a ribbon of intrinsic stacking fault. Each lies 18 Å from the nearest other, and the cell was strained to cancel its mean stress, except along the line. The two cores are chemically unlike, and can carry opposite charges, which shifts each one's electrostatic potential. One dislocation takes the defect.", "method": "Plane-wave PAW DFT in our DFT code, at 0 K, with no vibrations or spin–orbit coupling. Every run has a cutoff of 330 eV (the middle of its fade, and below the program's default for many elements) and Gaussian smearing of 0.01 eV. r²SCAN relaxed the structures, at its own lattice. The values in HSE06 and a dielectric-dependent r²SCAN hybrid (18.4% exact exchange, which is 1/ε∞ in r²SCAN) are single points on those. Each supercell's energy follows our DFT code's search for lower electronic states, magnetic ones included. The reference is a perfect supercell of 576 atoms with the same length along the line. Forces are under 0.02 eV/Å, at the k-point (¼, ¼, ¼). Charged cells have Kumagai and Oba's correction, with r²SCAN's static permittivity (a mean of 8.5), and the two cells are aligned by the potential at the atoms farthest from the cores. A charge counts only where our own test finds its carriers bound to the defect, and not spread through the cell or along a core. A carrier that only a hybrid's own relaxation would trap is missed.", "search": "At the core the learned potential PET-MAD made 56 relaxations, from unlike sites and from random leaps. At each charge of the main search another learned potential relaxed 35 starts. DFT relaxed 31 structures: the lowest of those and some sites picked for their strain or bonding, and at other charges its own lowest and some with a bond opened, and some for their likeness to the crystal's best. The perfect crystal was searched likewise, with 5 in DFT.", "known_errors": "This kind of calculation missed its small check against measurements. In Si, r²SCAN binds neutral O 44% and neutral B 90% more strongly than measured, and neutral Au 53% more weakly, though measurements average over sites. A weaker check of sites, mostly against images of nitride alloys, passed with 9 of 10: in eight cases in GaN, AlN and diamond (four from one experiment) r²SCAN puts the solute on the observed side of the core, as its size alone would, and in GaN it picks the dislocation that gathers more Al, but not the one that gathers more Mg. Binding energies in other hosts, and the charge levels, are unchecked. In 15 repeats, a cell with 1.8 times the atoms changed r²SCAN's binding by 0.025 eV (3%) on average, and by up to 0.08 eV (20%) for a charged dopant in GaAs. In 5, a longer line changed it by 0.016 eV (1%) on average. In 29 random cases, two searches from different seeds, one twice as wide and neither with exchanges of atoms, gave main values within 0.05 eV in 25. For a vacancy and an interstitial in SiC they differed by 0.6 and 0.7 eV (19 and 66%). In 6 cases the energy at some charge differed by over 0.1 eV, so the other charges and the levels are less sure. On 67 bindings in 14 semiconductors, r²SCAN in VASP differed by 0.024 eV (2%) on average, and at most by 0.18 eV (43%), for Cu in InP. That leaves out five in which VASP ended in another spin state, and those in which it gave no value. In 58 tests of r²SCAN, PBEsol and RPBE on small cells, these settings gave forces within 0.5% of those at 600 eV with the default cores.", "doubts": ["A charged defect's binding here includes the electrostatic potential of a charged line, which depends on the distance to the other core, and in a real crystal on its screening.", "Some of these results are doubtful; see the notes after them."], "charge": {"at_the_core": 1, "in_the_perfect_crystal": -1}, "binding_energy_eV": {"r²SCAN": -0.31, "HSE06": 0.14, "dielectric-dependent r²SCAN hybrid": -0.1}, "agreement": "They disagree on the sign. They span 0.45 eV, or 245% of their mean size.", "by_charge": {"+3": {"r²SCAN at the core": "4 S at 2.37–2.61 Å, 0.0 μB, but not stable while the clean core is neutral, so the core itself may hold these carriers", "r²SCAN in the perfect crystal": "not calculated"}, "+2": {"r²SCAN at the core": "4 S at 2.38–2.62 Å, 1.0 μB, but not stable while the clean core is neutral, so the core itself may hold these carriers", "r²SCAN in the perfect crystal": "not calculated"}, "+1": {"r²SCAN at the core": "4 S at 2.38–2.63 Å, 0.0 μB", "r²SCAN in the perfect crystal": "leaves holes in a band"}, "0": {"r²SCAN at the core": "4 S at 2.37–2.47 Å, 1.0 μB", "r²SCAN in the perfect crystal": "leaves holes in a band"}, "−1": {"r²SCAN at the core": "4 S at 2.37–2.46 Å, 0.0 μB", "r²SCAN in the perfect crystal": "4 S at 2.36–2.37 Å, 0.0 μB", "binding_eV": {"r²SCAN": -0.17, "HSE06": -0.22}}}, "charge_levels": {"about": "Transitions between the charges that count, in eV above the perfect crystal's valence edge, so with no shallow, hydrogen-like ones. HSE06 has only the charges that r²SCAN makes stable in or near its gap, at the core or in the crystal. The core's are given only within the window in which the clean core stays neutral, as judged by the clean array's bands and by opening or forming a bond to trap two carriers, with like trials of one.", "r²SCAN": {"crystal's_gap": 2.71, "in_the_perfect_crystal": "none found", "window": [0.99, 2.47], "at_the_core": {"+1/−1": 1.28}, "binding_eV_with_the_Fermi_level_at_the_window's_ends": [0.42, -0.17]}, "HSE06": {"crystal's_gap": 3.38, "in_the_perfect_crystal": "none found", "window": [1.42, 3.14], "at_the_core": {"+1/−1": 1.87}, "binding_eV_with_the_Fermi_level_at_the_window's_ends": [0.68, -0.22]}}, "by_place": {"about": "r²SCAN's binding at each unlike place that it relaxed, with the charge −1 there and in the perfect crystal.", "columns": ["x from the core's middle (Å)", "y", "the clean site's volume (% over the crystal's)", "nearest atoms", "binding (eV)"], "rows": [[9.3, -8.6, 0.0, "4 S at 2.36–2.37 Å", 0.01, "between the dislocations"], [0.9, 3.6, 4.2, "4 S at 2.37–2.46 Å", -0.17], [-2.4, 3.6, 1.0, "4 S at 2.37–2.49 Å", -0.22], [3.7, -2.4, -0.7, "4 S at 2.34–2.38 Å", -0.39], [2.5, 0.7, -0.4, "4 S at 2.31–2.39 Å", -0.44], [-2.8, -2.4, -0.1, "4 S at 2.34–2.39 Å", -0.48], [-1.6, 0.6, 0.0, "4 S at 2.33–2.54 Å", -0.51], [0.4, -2.4, -1.7, "4 S at 2.37–2.40 Å", -0.51], [1.8, 0.6, -0.4, "4 S at 2.33–2.55 Å", -0.51]]}, "structures_in_r²SCAN": {"about": "Of the main states. Atoms are given in Å from the guest, with z along the line, and at the core y normal to {111}. The crystal's nearest neighbours are 2.33 Å apart. A Löwdin charge depends on its basis, and suits only a comparison of the two places.", "clean_core": {"period_ang": 3.81, "in_7.62_ang_of_line": {"rings_of_3_4_5_or_7_atoms": {}, "atoms_without_their_four_usual_neighbours": {"S bonded to 3 Zn": 2}}, "shortest_and_longest_bonds_ang": {"Zn–S": [2.24, 2.51]}, "least_and_greatest_bond_angle_deg": [86, 135]}, "at_the_core": {"ang_from_the_core's_middle": 2.4, "side": "away from the extra half-plane (stretched)", "clean_site's_Voronoi_volume_percent_over_the_crystal's": -0.4, "clean_site's_neighbours": {"S": 4}, "electron's_potential_energy_at_the_clean_site_over_the_far_atoms'_eV": 0.68, "nearest_atoms": "4 S at 2.38–2.63 Å", "ang_off_its_site": 0.07, "host_atoms_that_moved_over_0.3_bonds": 2, "Lowdin_charge_e": 0.63, "moment_added_to_the_cell_muB": 0.0, "charge_correction_eV": 0.09, "atoms": ["Li 0.00 0.00 0.00", "S 1.31 -0.70 -1.86", "S -0.26 2.36 -0.43", "S 1.30 -0.79 1.91", "S -2.03 -0.88 1.43", "S -1.85 -0.77 -2.81", "Zn 1.36 -2.97 -1.64", "Zn -1.37 3.08 1.42", "Zn 1.93 3.11 -0.31", "Zn 0.07 0.05 -3.72", "Zn -1.90 -3.16 0.63", "Zn 0.26 0.05 3.75", "Zn 3.40 0.06 1.86", "Zn 3.41 0.07 -1.94", "Zn 1.43 -3.06 2.17", "S -0.81 -3.82 -1.33", "Zn -1.38 3.12 -2.33", "S -1.92 -0.89 3.55", "S -0.19 2.34 3.41"]}, "in_the_perfect_crystal": {"nearest_atoms": "4 S at 2.36–2.37 Å", "ang_off_its_site": 0.01, "host_atoms_that_moved_over_0.3_bonds": 0, "Lowdin_charge_e": 0.61, "moment_added_to_the_cell_muB": 0.0, "charge_correction_eV": 0.09, "atoms": ["Li 0.00 0.00 0.00", "S 1.12 -0.79 1.93", "S 1.12 -0.79 -1.93", "S 0.00 2.37 0.00", "S -2.23 -0.79 0.00", "Zn 0.03 -0.02 3.78", "Zn -3.29 -0.02 -1.87", "Zn 0.03 -0.02 -3.78", "Zn -1.08 3.11 -1.87", "Zn -3.29 -0.02 1.88", "Zn -1.08 3.11 1.88", "Zn 2.17 3.11 0.00", "Zn -2.20 -3.08 0.00", "Zn 3.27 -0.02 -1.91", "Zn 3.27 -0.02 1.91", "Zn 1.11 -3.08 -1.91", "Zn 1.11 -3.08 1.91"]}}, "notes_on_the_results": {"doubts": ["r²SCAN's value is between the two unlike charges that HSE06 makes stable. Between its own stable charges it's -0.17 eV.", "With the guest replaced by Zn again, the dislocation relaxed up to 0.11 eV below the clean cell in r²SCAN. In every method such a fall is taken off the binding of each state whose core has changed in that way, which the main one's hasn't. A state that is only about halfway there is unsure by the whole fall, and a level includes any difference between its two charges' falls."]}, "run_times": ["r²SCAN relaxation of the host alone in the dipole's cell, with a search for lower electronic states, in our DFT code (576 atoms): 43 s on one H100.", "a search of a defect's sites and shapes, with the learned potential PET-MAD, 2 runs (576 atoms): 187 to 305 s each on 16 vCPUs (AMD EPYC).", "r²SCAN relaxation of the defect in the dipole's cell, with a search for lower electronic states, in our DFT code, 31 runs (576 atoms): 40 to 281 s each on one H100.", "relaxations with a learned potential, and not DFT, 8 runs (576 atoms): 2 to 13 s each on one shared H100.", "r²SCAN relaxation of the host after the guest has left, in the dipole's cell, with a search for lower electronic states, in our DFT code, 11 runs (576 atoms): 44 to 75 s each on one H100.", "HSE06 single point of the defect in the dipole's cell, with a search for lower electronic states, in our DFT code, 3 runs (576 atoms): 91 to 100 s each on one H100.", "HSE06 single point of the host alone in the dipole's cell, with a search for lower electronic states, in our DFT code (576 atoms): 93 s on one H100.", "r²SCAN relaxation of carriers that the clean core traps, in the dipole's cell, with a search for lower electronic states, in our DFT code, 7 runs (576 atoms): 48 to 412 s each on one H100.", "HSE06 single point of carriers that the clean core traps, in the dipole's cell, with a search for lower electronic states, in our DFT code, 3 runs (576 atoms): 89 to 92 s each on one H100.", "dielectric-dependent r²SCAN hybrid single point of the defect in the dipole's cell, with a search for lower electronic states, in our DFT code (576 atoms): 137 s on one H100.", "dielectric-dependent r²SCAN hybrid single point of the host alone in the dipole's cell, with a search for lower electronic states, in our DFT code (576 atoms): 127 s on one H100.", "r²SCAN relaxation of the host alone in the perfect supercell, with a search for lower electronic states, in our DFT code (576 atoms): 36 s on one H100.", "r²SCAN relaxation of the defect in the perfect supercell, with a search for lower electronic states, in our DFT code, 5 runs (576 atoms): 38 to 80 s each on one H100.", "HSE06 single point of the defect in the perfect supercell, with a search for lower electronic states, in our DFT code (576 atoms): 89 s on one H100.", "HSE06 single point of the host alone in the perfect supercell, with a search for lower electronic states, in our DFT code (576 atoms): 92 s on one H100.", "dielectric-dependent r²SCAN hybrid single point of the defect in the perfect supercell, with a search for lower electronic states, in our DFT code (576 atoms): 134 s on one H100.", "dielectric-dependent r²SCAN hybrid single point of the host alone in the perfect supercell, with a search for lower electronic states, in our DFT code (576 atoms): 130 s on one H100."]}